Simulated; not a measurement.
{"formula": "GdCu4Ag", "space_group": "F-43m", "property": "phonon spectrum", "method": {"name": "harmonic phonons by finite displacements in r²SCAN", "program": "The DFT code for the forces and phonopy 4.13 for the interpolation, with our own scripts for the force constants and sums", "known_error": "In our tests on crystals that r²SCAN makes magnetic metals, the highest optical frequency at Γ, without any longitudinal shift, was typically 4% from the measured one and at worst 19% (12 crystals), but it gave a stable ferromagnet (hcp Co) a large imaginary mode in two programs."}, "notes": ["The force constants are from frozen waves at 9 distinct wavevectors, on a superlattice that is at least 14 Å across.", "Its magnetic state has less symmetry than its space group, as has any distortion that comes with it, which can split modes, and where it makes two kinds of one named point, the softer is listed.", "The electrons are smeared by 0.15 eV, which weakens any anomaly that comes from the Fermi surface.", "The sums over the modes are given whether or not the crystal survives to each temperature, and leave out anharmonicity, thermal expansion, the electrons' part and the spins' part.", "The k-points can move a metal's low modes far: in our tests a denser mesh raised one by half in one metal, and made a large imaginary one real in another.", "An instability that the Fermi surface causes between the calculated wavevectors could be missed, as could a weak one to a uniform strain.", "The Debye temperature is that of a Debye spectrum with the same mean frequency, and can lie far from the usual one, which rests on the sound waves.", "The dispersion's lines are in the reciprocal axes of the conventional cell, and run from Γ up to the wave that doubles the primitive cell. A point with * is interpolated, which is least sure for the lowest branches, and can make a real mode imaginary. The moments make some equivalent directions unlike. Each line is only one of those, and its indices don't say which.", "The remaining notes are on the crystal's structure and ground state.", "r²SCAN can choose the wrong magnetic order in a metal."], "caution": "The crystal's structure or ground state is in some doubt; see the notes after the results.", "structure": {"cell": {"a": 7.114}, "sites": [["Gd", "4a", 0, 0, 0], ["Cu", "16e", 0.6237, 0.6237, 0.6237], ["Ag", "4c", 0.25, 0.25, 0.25]], "relaxed_in": "r²SCAN", "starting_structure": "a calculated one from the Open Quantum Materials Database"}, "values": {"has_imaginary_modes": false, "highest_frequency_cm-1": 268, "optical_frequencies_at_gamma_cm-1": [106, 106, 106, 125, 125, 125, 127, 127, 127, 161, 161, 201, 201, 201, 268], "frequencies_at_zone_boundary_cm-1": {"L": [69, 69, 90, 91, 93, 115, 115, 123, 125, 146, 146, 157, 160, 160, 192, 192, 192, 250], "X": [77, 78, 99, 103, 104, 106, 106, 106, 128, 150, 164, 164, 164, 165, 172, 172, 221, 229]}, "dispersion_cm-1": {"(ζ, 0, 0)": {"ζ = 0": [0, 0, 0, 106, 106, 106, 125, 125, 125, 127, 127, 127, 161, 161, 201, 201, 201, 268], "ζ = 1/4*": [27, 28, 49, 106, 107, 108, 123, 124, 125, 125, 130, 131, 160, 167, 199, 199, 201, 266], "ζ = 1/2*": [51, 52, 87, 105, 105, 109, 118, 119, 125, 127, 140, 141, 158, 174, 193, 193, 203, 257], "ζ = 3/4*": [69, 70, 98, 103, 103, 109, 111, 112, 127, 144, 152, 153, 153, 175, 182, 182, 211, 242], "ζ = 1": [77, 78, 99, 103, 104, 106, 106, 106, 128, 150, 164, 164, 164, 165, 172, 172, 221, 229]}, "(ζ, ζ, 0)": {"ζ = 0": [0, 0, 0, 106, 106, 106, 125, 125, 125, 127, 127, 127, 161, 161, 201, 201, 201, 268], "ζ = 1/4*": [34, 38, 68, 105, 106, 109, 122, 123, 124, 126, 132, 136, 162, 168, 197, 197, 200, 263], "ζ = 1/2": [63, 69, 94, 99, 103, 114, 117, 126, 127, 129, 142, 147, 162, 174, 186, 188, 202, 249], "ζ = 3/4*": [76, 81, 94, 100, 103, 108, 115, 122, 129, 139, 153, 154, 169, 173, 174, 179, 215, 234], "ζ = 1": [77, 78, 99, 103, 104, 106, 106, 106, 128, 150, 164, 164, 164, 165, 172, 172, 221, 229]}, "(ζ, ζ, ζ)": {"ζ = 0": [0, 0, 0, 106, 106, 106, 125, 125, 125, 127, 127, 127, 161, 161, 201, 201, 201, 268], "ζ = 1/8*": [22, 23, 44, 106, 106, 108, 124, 124, 124, 127, 128, 130, 163, 163, 199, 200, 200, 266], "ζ = 1/4*": [42, 43, 80, 104, 104, 108, 120, 120, 123, 132, 132, 139, 166, 166, 196, 196, 199, 260], "ζ = 3/8*": [59, 59, 93, 97, 97, 116, 116, 118, 123, 140, 140, 150, 164, 164, 193, 193, 195, 253], "ζ = 1/2": [69, 69, 90, 91, 93, 115, 115, 123, 125, 146, 146, 157, 160, 160, 192, 192, 192, 250]}}, "density_of_states": {"bin_width_cm-1": 20, "percent_of_modes": [0, 1, 2, 8, 10, 19, 16, 10, 13, 10, 5, 2, 4, 0]}, "mean_frequency_cm-1": 138, "mean_frequency_by_element_cm-1": {"Gd": 111, "Cu": 155, "Ag": 98}, "debye_temperature_of_the_mean_frequency_K": 265, "widest_gap_cm-1": 8, "branch_groups": [{"branches": 17, "range_cm-1": [0, 221], "kinetic_energy_percent": {"Cu": 65, "Ag": 18, "Gd": 18}}, {"branches": 1, "range_cm-1": [229, 268], "kinetic_energy_percent": {"Cu": 100}}], "zero_point_energy_meV_per_atom": 25.7, "vibrational_free_energy_meV_per_atom": {"50 K": 25, "100 K": 21, "200 K": -1, "298 K": -35, "600 K": -181, "1000 K": -434}, "vibrational_entropy_J_per_K_mol_atoms": {"50 K": 4.0, "100 K": 13.4, "200 K": 27.8, "298 K": 37.2, "600 K": 54.2, "1000 K": 66.9}, "isochoric_heat_capacity_J_per_K_mol_atoms": {"50 K": 8.9, "100 K": 18.0, "200 K": 22.8, "298 K": 23.9, "600 K": 24.7, "1000 K": 24.9}, "isochoric_specific_heat_at_298_K_J_per_g_K": 0.277, "mean_on_site_force_constant_N_per_m": {"Gd": 129, "Cu": 98, "Ag": 64}, "rms_displacement_along_one_axis_at_298_K_Å": {"Gd": 0.078, "Cu": 0.086, "Ag": 0.094}, "rms_displacement_along_one_axis_at_0_K_Å": {"Gd": 0.033, "Cu": 0.044, "Ag": 0.041}}, "ground_state": {"method": "r²SCAN", "program": "dft", "energy_above_hull_meV_per_atom": 0, "magnetic_order": "antiferromagnetic", "kind_of_order_is_decided_in_this_method": false}, "notes_on_the_results": {"notes": ["The zone's boundary is listed only where a wave doubles the cell. The softest mode there has 49% of its kinetic energy on Gd, 30% on Ag and 21% on Cu, and moves the atoms mostly across the wavevector.", "The forces are those of its calculated antiferromagnetic order at 0 K.", "The remaining notes are on the crystal's structure and ground state.", "The magnetic order is undecided, since the lowest states are too close to rank with confidence."]}, "run_times": {"this_property": ["r²SCAN single point, 59 runs (spin-polarised): from 58 s (12 atoms, 512 k-points) to 42 min (48 atoms, 128 k-points) on 16 vCPUs, summing to 12 h.", "phonopy, phonon spectrum and thermal properties from given force constants (6 atoms): 3 s on 4 vCPUs (AMD EPYC).", "phonopy, phonon density of states from given force constants (6 atoms): 2 s on 4 vCPUs (AMD EPYC).", "phonopy, phonon dispersion from given force constants (6 atoms): 1 s on 4 vCPUs (AMD EPYC).", "Together these used 186 vCPU-hours."]}}